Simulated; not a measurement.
{"formula": "Sc4Mg3Sn", "space_group": "R-3m", "property": "Bader charges", "method": {"name": "r²SCAN, with Bader's analysis of the density", "program": "our DFT code", "known_error": "In our tests on over 100 crystals, our DFT code's and VASP's mean charges of an element differed by 0.01 e in the median, and by about 0.3 e at most, in perchlorates, where our DFT code's match a calculation with all the electrons."}, "notes": ["Sites are numbered by element in the order of the structure's list, and are given only where an element's atoms differ by 0.05 e or more.", "A Bader charge is not an oxidation state: in a salt it's usually smaller, and in an alloy it also counts how the atoms share the space.", "Our own script averages the atoms' charges, and gives any maximum of the density on a bond between two like atoms of a non-metal or metalloid to those atoms.", "Electrons between the atoms, as in an electride, count as an atom's unless the density has a maximum there.", "The values leave out spin–orbit coupling."], "caution": "The crystal's structure or ground state is in some doubt; see the notes after the results.", "values": {"mean_charges_e": {"Sc": 1.04, "Mg": -0.44, "Sn": -2.84}, "charges_of_unlike_sites_e": {"Sc1": 1.1, "Sc2": 0.98, "Mg1": 0.91, "Mg2": -1.11}, "mean_basin_volumes_Å3": {"Sc": 16.5, "Mg": 23.1, "Sn": 45.8}}, "structure": {"cell": {"a": 5.037, "c": 24.711}, "sites": [["Sc", "6c", 0, 0, 0.1253], ["Sc", "6c", 0, 0, 0.3759], ["Mg", "3a", 0, 0, 0], ["Mg", "6c", 0, 0, 0.254], ["Sn", "3b", 0, 0, 0.5]], "relaxed_in": "r²SCAN", "starting_structure": "a calculated one from the Alexandria database"}, "ground_state": {"method": "r²SCAN", "program": "our DFT code", "energy_above_hull_meV_per_atom": 31, "magnetic_order": "antiferromagnetic", "kind_of_order_is_decided_in_this_method": false}, "notes_on_the_results": {"notes": ["The remaining notes are on the crystal's structure and ground state.", "The magnetic order is undecided, since the lowest states are too close to rank with confidence. Only some starts reach its moments, and DFT often gives such a metal moments that the real one lacks, so this one's may not be real.", "In its magnetic order, a distortion strains the crystal by up to 1.7%, which is averaged out in the structure that is given."]}, "run_times": {"this_property": ["Our DFT code, r²SCAN single point with Bader charges (16 atoms, 250 k-points, spin-polarised): 70 s on 16 vCPUs (AMD EPYC)."]}}